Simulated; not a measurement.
{"film": "amorphous Ga–Zn oxide (Ga:Zn = 1:5)", "defect": "one added H", "method": "Plane-wave PAW DFT in VASP 6.6.1, with the potentials In_d, Ga_d_GW, Zn, O and H, at 450 eV, in a periodic amorphous cell of about 72 metal atoms, made self-consistent at the one k-point (¼, ¼, ¼). Each run begins with a rough one in PBEsol, which in a charged cell gives a BRMIX warning, as it starts from neutral atoms. Every run is a single point at a structure that r²SCAN relaxed in our DFT code, in a cell that a learned potential had quenched. A defect's structure is a minimum from a search about one site. It needn't be the lowest there, nor its charge the stable one. The cell has one defect for about 100 O, and a uniform background cancels any charge. Its O are matched to the perfect film's by the least movement, which also names any vacant site, and a distance from the defect is from the nearest of that site and its H. r²SCAN and LAK are meta-GGAs, and HSE06 is a screened hybrid. A quadrupole coupling, as NMR sees it, is C_Q = eQV_zz/h, where V_zz is the largest principal value in size of the electric field gradient at the nucleus, with the atoms at rest and no spin. η is that tensor's asymmetry, from 0 to 1, and near 1 the sign of C_Q means little. Q is 2.85783 for ²H, −25.58 for ¹⁷O, 772 for ¹¹⁵In, 107 for ⁷¹Ga and 122 for ⁶⁷Zn, in mb (Pyykkö, Mol. Phys. 116, 1328, 2018), the last good to 8%. The cores are frozen, so their polarisation is left out. The atoms described are any H, any hydroxyl's O, the nearest metal to any H on metal and, where electrons are trapped, the nearby metal or pair of metals whose spheres gain most s electrons in r²SCAN. Beside an H, those must also match the metals that hold the electrons in our DFT code. If that leaves no O or no metal, the most changed one is added, which is that within 4 Å whose 1s level the defect moves most, up or down. In, Ga and Zn count as bonded to O within 2.65, 2.35 and 2.5 Å, and to H within 2.45, 2.2 and 2.25, and H to O within 1.3.", "film's_making": "The film is modelled by 7 cubic, periodic and stoichiometric cells of 150 atoms, with no surface and no hydrogen of their own. A learned potential cooled each from a melt, at 30 K/ps from 1,900 to 700 K, at no pressure. Most compositions were cooled more slowly, but those like this one then tend to crystallise. 1 more of this film's cells was dropped for beginning to crystallise. r²SCAN relaxed the cells to zero pressure, though a cube keeps a shear stress of about 1 GPa, and aged them: it put a vacancy (neutral, and +2) or a proton at each O, or a hydride beside each metal atom, relaxed, undid that and relaxed again, and kept any form that was over 0.04 eV lower with no O–O or metal–metal bond. A wider search can still find lower ones. A sputtered or ALD film isn't made so, and its structure may differ.", "known_errors": "Against PySCF's r²SCAN with all electrons in 11 small molecules, the gradients at In, Ga and Zn were on average 10 to 12% too small with the usual potentials, and 2 to 4% with semicore ones, which free the next s and p shells. With either they were about 4% too small at O, and 3% too large at H. In four cells of amorphous InGaZnO₄, semicore potentials raised In's by 10%, Ga's by 9% and Zn's by 4%. No value here is corrected for that. In five defects' cells with the usual potentials, a cutoff of 600 eV or four k-points moved an element's in r²SCAN by under 1% on average. No larger cell was tried, and no second code has repeated a film.", "lab_check": "Against seven measured couplings of Zn, Ga and O in crystalline oxides and hydroxides, r²SCAN's median miss was 20%, which misses our bar of 15%, LAK's 20% and HSE06's 18%. r²SCAN's were 20 to 26% too small at three Ga, 43% at the one Zn, and up to 17% too large at three O. With semicore potentials, which we tried afterwards, its median miss was 18%. We found none at In or H, or in a film.", "series": "Quadrupole couplings: added H atoms in amorphous Ga–Zn oxide (Ga:Zn = 1:5)", "cell": {"name": "cell 1, site 130", "atoms_with_no_defect": "Ga12 Zn60 O78", "side_Å": 12.43, "film's_density_g/cm³": 5.27}, "charge": "−1", "hydrogen_is": "a hydroxyl", "atoms_within_4_Å_of_the_defect_or_described_below,_by_their_numbers_in_this_cell,_xyz_in_Å": "H 150: 0.00 0.00 0.00; O 91: 0.24 0.76 0.63; O 138: -0.31 -1.35 -0.77; Zn 31: 0.13 -1.94 1.12; Ga 3: -0.51 2.18 -0.39; O 118: -1.77 1.20 -1.23; Zn 71: 2.25 0.01 1.17; Zn 63: -2.19 -0.90 -0.95; Zn 41: -0.58 0.76 2.48; O 130: -1.04 -1.13 2.40; O 89: 1.00 2.27 -1.42; Ga 6: 0.61 -1.98 -2.23; O 134: 2.97 -0.35 -0.67; Zn 43: 2.16 0.81 -2.06; O 116: 2.14 -1.94 1.40; O 79: 1.31 -0.57 -3.12; O 101: -3.22 -1.29 0.64; O 146: 2.83 1.71 1.74; O 137: 0.98 0.90 3.51; O 123: -2.44 1.31 2.57; Ga 7: -2.99 -0.51 2.36; O 72: -0.24 -3.76 0.92; O 133: -1.32 3.63 0.44; Zn 36: 3.21 -2.28 -0.32; Zn 56: -0.27 3.97 2.21; Ga 4: 1.55 2.55 2.87", "about_this_form": ["A wider search in r²SCAN has since found a lower form at this site and charge.", "Its H is bonded as at charge +1, and metals nearby trap the two further electrons. Except in Ga-rich films with no In, such forms nearly always lie over their site's form at +1 in HSE06, even with the Fermi level at the conduction edge.", "The film doesn't go back once this defect is undone, so its changes include a lasting rearrangement."], "nuclei": [{"nucleus": "²H of atom 150", "is": "a hydroxyl's H", "neighbours_(and_how_many_O_each_metal_has)": "nearest O at 1.015 and 1.59 Å; its O has Ga at 1.91 Å (4 O), Zn at 2.02 Å (4 O), Zn at 2.21 Å (4 O)", "C_Q_MHz": {"r²SCAN": 0.158, "LAK": 0.153, "HSE06": 0.157}, "η": {"r²SCAN": 0.14, "LAK": 0.15, "HSE06": 0.14}}, {"nucleus": "¹⁷O of atom 91", "is": "a hydroxyl's O", "neighbours_(and_how_many_O_each_metal_has)": "Ga at 1.91 Å (4 O), Zn at 2.02 Å (4 O), Zn at 2.21 Å (4 O); H at 1.015 Å", "from_the_defect_Å": 1.01, "in_the_perfect_film": "Ga at 1.90 Å (4 O), Ga at 1.96 Å (4 O), Zn at 2.05 Å (4 O), Zn at 2.15 Å (4 O)", "moved_from_there_Å": 1.03, "in_the_perfect_film_in_r²SCAN": {"C_Q_MHz": -2.75, "η": 0.99}, "C_Q_MHz": {"r²SCAN": 4.61, "LAK": -4.63, "HSE06": 4.73}, "η": {"r²SCAN": 0.89, "LAK": 1.0, "HSE06": 0.87}}, {"nucleus": "⁶⁷Zn of atom 56", "is": "a metal with a share of the trapped electrons", "neighbours": "O at 1.95, 1.98 and 2.08 Å; nearest metal Ga at 2.40 Å", "from_the_defect_Å": 4.55, "in_the_perfect_film": "O at 1.89, 1.89, 2.05 and 2.06 Å; nearest metal Zn at 2.72 Å", "moved_from_there_Å": 0.57, "s_electrons_gained_in_r²SCAN": 0.08, "in_the_perfect_film_in_r²SCAN": {"C_Q_MHz": -27.1, "η": 0.5}, "C_Q_MHz": {"r²SCAN": 17.9, "LAK": 18.5, "HSE06": 19.2}, "η": {"r²SCAN": 0.91, "LAK": 0.95, "HSE06": 1.0}}, {"nucleus": "⁷¹Ga of atom 4", "is": "a metal with a share of the trapped electrons", "neighbours": "O at 1.81, 1.87 and 1.90 Å; nearest metal Zn at 2.40 Å", "from_the_defect_Å": 4.15, "in_the_perfect_film": "O at 1.78, 1.81, 1.84 and 1.96 Å; nearest metal Zn at 2.68 Å", "moved_from_there_Å": 0.26, "s_electrons_gained_in_r²SCAN": 0.08, "in_the_perfect_film_in_r²SCAN": {"C_Q_MHz": 28.4, "η": 0.14}, "C_Q_MHz": {"r²SCAN": 21.2, "LAK": 21.9, "HSE06": 22.4}, "η": {"r²SCAN": 0.72, "LAK": 0.76, "HSE06": 0.74}}], "other_atoms_within_4_Å": {"columns": "the atom (and its neighbours), its distance from the defect in Å, C_Q in MHz in the perfect film in r²SCAN, the same here in r²SCAN, LAK and HSE06, and η here in r²SCAN", "rows": ["O 138 (GaZn2) 1.59 5.25 4.32 4.06 4.46 0.58", "Zn 31 (4 O) 2.25 -6.2 -13.2 -13.4 -13.6 0.86", "Ga 3 (4 O) 2.28 22.2 19.9 20.1 20.6 0.44", "O 118 (Ga2Zn) 2.47 -5.37 5.07 4.66 5.30 0.69", "Zn 71 (4 O) 2.54 20.9 -29.4 -29.7 -30.9 0.77", "Zn 63 (5 O, was 4 O) 2.55 27.8 22.8 23.3 23.2 0.53", "Zn 41 (4 O) 2.66 22.9 -23.0 -23.2 -24.4 0.60", "O 130 (GaZn3) 2.85 2.07 2.83 2.68 2.94 0.93", "O 89 (Ga2Zn) 2.86 5.49 4.81 4.43 5.02 0.59", "Ga 6 (4 O) 3.05 14.4 14.0 13.9 14.6 0.46", "O 134 (Zn4) 3.06 1.40 1.64 1.54 1.69 0.96", "Zn 43 (4 O) 3.09 13.4 13.0 13.2 13.3 0.70", "O 116 (Zn4) 3.21 -3.89 -3.20 -3.00 -3.30 0.74", "O 79 (GaZn2) 3.43 3.86 4.07 3.66 4.26 0.69", "O 101 (GaZn3) 3.53 -2.87 -2.88 -2.74 -3.02 0.60", "O 146 (Ga2Zn, was Ga2Zn2) 3.73 0.70 4.25 3.99 4.42 0.66", "O 137 (GaZn2) 3.76 4.41 2.48 2.25 2.60 0.86", "O 123 (GaZn3) 3.78 -2.31 -2.10 -1.97 -2.24 0.31", "Ga 7 (5 O) 3.84 8.7 5.5 5.7 5.6 0.85", "O 72 (GaZn2) 3.87 3.55 3.82 3.54 4.03 0.70", "O 133 (GaZn3) 3.89 3.38 3.77 3.63 3.91 0.78", "Zn 36 (4 O) 3.95 -16.5 -16.7 -17.0 -17.5 0.54"]}, "run_times": ["r²SCAN ground state, with core levels and field gradients, in VASP, 2 runs (150 to 151 atoms): 291 to 348 s each on 16 vCPUs (Intel Xeon).", "LAK ground state, with core levels and field gradients, in VASP (151 atoms): 493 s on 16 vCPUs (AMD EPYC).", "HSE06 ground state, with core levels and field gradients, in VASP (151 atoms): 2,984 s on 16 vCPUs (AMD EPYC)."]}